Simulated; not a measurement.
{"material": "amorphous SiO₂/largely crystalline HfO₂ with an oxide layer of 75% Ti and 25% In", "family": "dipole layers between amorphous silica and largely crystalline hafnia", "design": {"dopant": "In", "codopant": "Ti", "share": 75}, "added_cations_1e14_per_cm2": {"In": 1.81, "Ti": 5.44}, "method": "Learned potentials made this structure. NEP89 quenched the two films, and PET-MAD relaxed them, and then, with every mass set to 25 u, melted the middle of the stack at 5000 K, held it at 3200 K for 4.5 ps, cooled it to 1400 K in 9 ps and then to 100 K, and relaxed it. r²SCAN at 500 eV (PAW, Γ point, dipole correction) then relaxed it for up to 12 steps, towards 0.12 eV/Å. Atoms tagged 0 stayed where the potentials put them, and those tagged 2 moved as one body. The undoped stacks' and crystalline oxides' values were calculated beforehand in the DFT code, with the same PAW files. A threshold shift is the vacuum step of a blank, which is the same stack with a layer of HfO₂, less this stack's.", "check_against_measurements": "This method missed its check: for six elements, differences between mean shifts were 0.32 V off, where 0.25 was allowed and predicting no change gives 0.44. That supports a large change's direction, and not its size. The other quantities are unchecked. No measured shift was compared for In. Measured with Ti alone, in other stacks: about +0.25 V for 1 nm of its oxide (Maeng et al., Applied Physics Letters 96, 082905, 2010).", "limits": "There is no silicon channel, gate metal or fixed charge, and the layer was put at the interface by hand. The potentials have no explicit long-range electrostatics. PET-MAD's energies favour large dipoles more than r²SCAN's do, so it probably exaggerates differences between layers. The slab's free faces can set its gap. The melt's height is fixed by an assumed volume for each oxide, which the added thickness mostly repeats.", "note": "This is one small glass. Its step scatters from glass to glass by 0.6 to 1.2 V, depending on the layer, so only the mean of many is a prediction. A state's shares are as the DFT code divides it among the atoms, and another division would give other shares.", "zero_of_the_shifts": "The blank only adds HfO₂ to HfO₂, which should shift nothing, yet its vacuum step lies 0.26 ± 0.05 V from that of the stack with no layer, for an unknown cause. So the zero of these shifts is unsure by about that much, and those from the blank were mostly more negative than the measured ones. This layer's mean shift is negative from the blank and positive from the stack with no layer, so the calculation doesn't show which way it moves a threshold.", "threshold_shift_of_all_cells_V": {"mean": -0.133, "standard_error": 0.06, "cells": 127, "mean_from_the_stack_with_no_layer": 0.128}, "r2SCAN": {"vacuum_step_hafnia_less_silica_eV": -0.325, "slab_gap_eV": 3.292, "highest_filled_state_shares": {"O": 0.94, "Si": 0.0, "Hf": 0.04, "Ti": 0.01, "In": 0.01}, "lowest_empty_state_shares": {"O": 0.27, "Si": 0.01, "Hf": 0.02, "Ti": 0.63, "In": 0.07}, "threshold_shift_V": -0.222, "largest_force_left_eV_per_angstrom": 0.075, "dopants": {"In": {"effective_coordination_number": 4.37, "oxygen_bond_angstrom": 2.096, "share_of_its_oxygens_on_Si": 0.33, "share_of_its_oxygens_on_Hf": 0.44}, "Ti": {"effective_coordination_number": 4.25, "oxygen_bond_angstrom": 1.851, "share_of_its_oxygens_on_Si": 0.38, "share_of_its_oxygens_on_Hf": 0.33}}, "Si_O_Si_bridges": 43, "oxygens_on_one_Si": 9, "O_O_bonds": 0}, "structure_from_the_learned_potentials": {"cell_angstrom": [10.5, 10.5, 29.0], "elements": "O O Si Si O O O O O Si O O O Si Si Si O O Si O Si O O Si O Si O Si O O O O O O O Si Si O Si O Si Si Si O O O Si Si O Si O O O O Si O O Si O O O O O O Si O O O O O Si O Hf O O O O Hf Hf Hf O O O O O Hf O Hf O Hf O O O O Hf Hf O O Hf O O O Hf Hf Hf O O O O Hf O O Hf O O Hf Hf O O O O O O O O Hf O Hf O O O O Hf O O O Hf Hf O Hf O O Hf O Ti O O O In O O O Ti O O O O O Ti O In Ti Ti O O O Ti", "tags": "01011100010100111110101100111011011000000010000101000001101110110101001122121222111121212111222212121112122211222112112212211112111212212221121211111111111111111111111", "positions_angstrom": [[4.548, 9.423, 6.278], [9.851, 3.475, 9.399], [1.286, 8.733, 8.887], [0.842, 2.599, 9.777], [3.336, 1.416, 13.67], [3.496, 1.214, 10.885], [8.358, 1.677, 8.448], [8.595, 7.397, 7.741], [8.01, 4.345, 7.553], [4.497, 6.615, 10.247], [7.079, 8.586, 5.788], [0.581, 1.611, 10.971], [4.397, 6.359, 8.665], [4.321, 5.8, 7.168], [5.52, 8.77, 11.992], [3.287, 0.468, 12.364], [8.835, 8.246, 10.318], [7.373, 3.801, 10.343], [8.871, 4.346, 10.573], [0.946, 1.65, 8.43], [9.365, 7.213, 9.208], [2.76, 8.645, 8.199], [5.894, 1.238, 9.665], [5.922, 3.674, 14.224], [8.089, 6.135, 5.562], [7.242, 4.876, 6.209], [6.905, 9.498, 11.483], [4.431, 1.952, 9.781], [4.443, 9.874, 12.496], [6.336, 0.711, 5.306], [4.818, 8.135, 10.637], [3.05, 6.144, 10.756], [6.229, 2.314, 7.345], [5.743, 7.625, 13.08], [6.811, 2.479, 14.825], [0.662, 1.818, 6.819], [0.393, 9.435, 6.212], [3.767, 2.085, 8.28], [6.037, 2.273, 5.748], [2.039, 2.406, 6.243], [8.977, 3.139, 8.017], [6.831, 1.205, 8.346], [0.621, 0.035, 11.363], [0.237, 0.528, 5.913], [6.647, 10.227, 7.725], [4.456, 2.57, 5.607], [3.451, 2.866, 6.862], [8.455, 9.074, 11.674], [1.895, 8.942, 5.77], [2.162, 4.988, 11.423], [9.952, 2.892, 6.734], [6.951, 3.549, 5.236], [3.434, 4.455, 7.145], [9.718, 8.455, 5.619], [8.378, 7.651, 6.154], [4.74, 3.448, 10.31], [1.785, 3.82, 10.237], [3.227, 8.516, 6.625], [6.785, 10.188, 14.248], [0.803, 5.699, 11.946], [1.765, 10.385, 12.481], [3.613, 6.975, 6.298], [9.594, 1.293, 17.979], [5.717, 5.74, 10.883], [6.135, 9.835, 6.228], [9.015, 5.782, 9.898], [0.512, 7.299, 9.064], [9.436, 3.814, 11.941], [0.296, 9.447, 7.825], [5.799, 5.492, 6.602], [5.954, 4.17, 11.079], [1.241, 9.597, 10.206], [1.517, 0.144, 22.234], [5.352, 8.898, 21.755], [1.235, 7.163, 20.139], [0.148, 0.148, 23.707], [3.763, 5.542, 17.954], [9.354, 1.894, 23.334], [1.516, 7.144, 22.233], [9.354, 8.893, 23.337], [1.219, 8.79, 18.123], [1.66, 1.94, 18.375], [1.91, 0.671, 16.217], [9.053, 8.989, 18.08], [5.397, 7.147, 23.713], [7.788, 7.418, 17.967], [8.208, 0.144, 23.762], [5.243, 5.335, 19.557], [2.629, 1.894, 21.95], [10.187, 5.429, 19.573], [4.079, 0.396, 19.33], [2.545, 3.304, 16.274], [0.149, 7.147, 23.708], [8.208, 3.645, 23.761], [4.101, 8.893, 23.338], [6.765, 7.144, 22.239], [3.508, 5.92, 15.325], [0.101, 5.4, 21.75], [2.412, 10.458, 18.195], [7.877, 1.895, 21.951], [9.197, 7.182, 19.784], [9.25, 0.136, 20.103], [8.057, 3.62, 17.774], [1.516, 3.644, 22.233], [5.103, 8.927, 19.547], [8.208, 7.144, 23.764], [5.397, 0.146, 23.712], [7.877, 5.395, 21.95], [4.655, 0.878, 16.265], [5.396, 1.968, 19.657], [7.879, 8.894, 21.951], [5.397, 3.646, 23.713], [4.101, 5.394, 23.339], [1.167, 5.512, 18.156], [1.216, 3.737, 20.09], [4.102, 1.893, 23.34], [7.916, 0.145, 18.545], [8.688, 5.558, 17.967], [0.102, 8.899, 21.75], [5.351, 5.399, 21.756], [6.492, 6.994, 19.738], [0.148, 3.646, 23.706], [2.956, 3.645, 23.761], [3.983, 7.113, 19.941], [4.002, 3.457, 19.409], [0.054, 1.847, 19.661], [3.692, 8.792, 18.048], [6.766, 0.143, 22.24], [6.494, 0.184, 20.161], [9.278, 3.532, 19.424], [8.898, 5.797, 13.806], [2.956, 0.144, 23.762], [2.512, 7.168, 18.567], [0.101, 1.899, 21.748], [2.63, 8.895, 21.947], [1.326, 0.052, 20.025], [9.353, 5.394, 23.335], [6.765, 3.645, 22.239], [5.35, 1.9, 21.755], [2.37, 3.835, 18.291], [8.588, 8.447, 13.17], [2.956, 7.144, 23.76], [10.34, 8.878, 19.663], [2.629, 5.395, 21.949], [10.241, 4.916, 13.247], [6.804, 1.914, 18.176], [9.185, 3.224, 16.253], [8.185, 7.925, 15.835], [10.326, 1.53, 16.06], [4.424, 3.418, 14.805], [6.068, 3.746, 12.619], [0.93, 4.385, 14.507], [8.462, 9.504, 14.866], [5.959, 7.025, 16.792], [6.532, 9.114, 18.213], [9.58, 10.249, 11.691], [6.286, 5.119, 14.894], [7.827, 0.207, 16.395], [3.279, 1.694, 15.471], [6.47, 3.726, 20.171], [7.255, 6.911, 14.203], [2.778, 4.503, 14.583], [6.397, 0.838, 15.521], [2.952, 4.391, 12.696], [9.911, 0.013, 14.787], [6.125, 4.59, 17.715], [5.108, 5.601, 16.421]]}, "structure_after_r2SCAN": {"cell_angstrom": [10.5, 10.5, 29.0], "elements": "O O Si Si O O O O O Si O O O Si Si Si O O Si O Si O O Si O Si O Si O O O O O O O Si Si O Si O Si Si Si O O O Si Si O Si O O O O Si O O Si O O O O O O Si O O O O O Si O Hf O O O O Hf Hf Hf O O O O O Hf O Hf O Hf O O O O Hf Hf O O Hf O O O Hf Hf Hf O O O O Hf O O Hf O O Hf Hf O O O O O O O O Hf O Hf O O O O Hf O O O Hf Hf O Hf O O Hf O Ti O O O In O O O Ti O O O O O Ti O In Ti Ti O O O Ti", "tags": "01011100010100111110101100111011011000000010000101000001101110110101001122121222111121212111222212121112122211222112112212211112111212212221121211111111111111111111111", "positions_angstrom": [[4.548, 9.423, 6.278], [9.862, 3.491, 9.387], [1.286, 8.733, 8.887], [0.875, 2.65, 9.746], [3.446, 1.51, 13.561], [3.498, 1.246, 10.836], [8.358, 1.677, 8.448], [8.595, 7.397, 7.741], [8.01, 4.345, 7.553], [4.524, 6.659, 10.233], [7.079, 8.586, 5.788], [0.669, 1.69, 10.97], [4.397, 6.359, 8.665], [4.321, 5.8, 7.168], [5.576, 8.842, 11.917], [3.325, 0.51, 12.311], [8.847, 8.295, 10.277], [7.402, 3.824, 10.268], [8.889, 4.369, 10.57], [0.946, 1.65, 8.43], [9.368, 7.226, 9.204], [2.76, 8.645, 8.199], [5.902, 1.249, 9.662], [6.026, 3.78, 14.126], [8.089, 6.135, 5.562], [7.242, 4.876, 6.209], [6.936, 9.606, 11.394], [4.451, 1.98, 9.762], [4.474, 9.914, 12.427], [6.336, 0.711, 5.306], [4.888, 8.181, 10.57], [3.06, 6.245, 10.748], [6.229, 2.314, 7.345], [5.845, 7.72, 13.01], [6.92, 2.617, 14.777], [0.662, 1.818, 6.819], [0.393, 9.435, 6.212], [3.767, 2.085, 8.28], [6.037, 2.273, 5.748], [2.039, 2.406, 6.243], [8.977, 3.139, 8.017], [6.831, 1.205, 8.346], [0.664, 0.103, 11.329], [0.237, 0.528, 5.913], [6.647, 10.227, 7.725], [4.456, 2.57, 5.607], [3.451, 2.866, 6.862], [8.484, 9.184, 11.593], [1.895, 8.942, 5.77], [2.176, 5.048, 11.351], [9.952, 2.892, 6.734], [6.951, 3.549, 5.236], [3.434, 4.455, 7.145], [9.718, 8.455, 5.619], [8.378, 7.651, 6.154], [4.767, 3.485, 10.244], [1.813, 3.893, 10.143], [3.227, 8.516, 6.625], [6.882, 10.352, 14.156], [0.794, 5.727, 11.846], [1.803, 10.439, 12.454], [3.613, 6.975, 6.298], [9.711, 1.585, 17.797], [5.738, 5.772, 10.856], [6.135, 9.835, 6.228], [9.02, 5.806, 9.899], [0.512, 7.299, 9.064], [9.429, 3.85, 11.95], [0.296, 9.447, 7.825], [5.799, 5.492, 6.602], [5.988, 4.201, 11.006], [1.266, 9.63, 10.186], [1.694, 0.354, 22.057], [5.529, 9.108, 21.577], [1.408, 7.368, 19.958], [0.326, 0.358, 23.529], [3.954, 5.747, 17.785], [9.531, 2.104, 23.157], [1.693, 7.354, 22.055], [9.531, 9.102, 23.159], [1.409, 8.999, 17.948], [1.827, 2.14, 18.215], [2.026, 0.851, 16.066], [9.245, 9.221, 17.926], [5.574, 7.357, 23.536], [8.005, 7.628, 17.823], [8.386, 0.354, 23.585], [5.431, 5.532, 19.394], [2.806, 2.104, 21.773], [10.367, 5.642, 19.394], [4.259, 0.588, 19.176], [2.64, 3.474, 16.126], [0.326, 7.357, 23.53], [8.386, 3.855, 23.584], [4.278, 9.103, 23.16], [6.942, 7.354, 22.062], [3.649, 6.076, 15.16], [0.278, 5.61, 21.572], [2.601, 10.659, 18.03], [8.054, 2.104, 21.773], [9.372, 7.399, 19.593], [9.447, 0.365, 19.929], [8.252, 3.812, 17.586], [1.693, 3.854, 22.056], [5.282, 9.13, 19.372], [8.385, 7.353, 23.586], [5.574, 0.356, 23.534], [8.055, 5.605, 21.772], [4.754, 1.065, 16.206], [5.569, 2.168, 19.487], [8.056, 9.104, 21.773], [5.574, 3.856, 23.536], [4.278, 5.604, 23.162], [1.353, 5.715, 17.979], [1.396, 3.954, 19.913], [4.279, 2.103, 23.162], [8.095, 0.356, 18.394], [8.874, 5.75, 17.796], [0.279, 9.109, 21.573], [5.528, 5.609, 21.578], [6.67, 7.184, 19.54], [0.326, 3.856, 23.528], [3.133, 3.855, 23.584], [4.155, 7.317, 19.772], [4.184, 3.65, 19.209], [0.222, 2.065, 19.49], [3.882, 8.989, 17.876], [6.943, 0.353, 22.062], [6.676, 0.392, 19.981], [9.457, 3.748, 19.255], [8.973, 5.991, 13.689], [3.134, 0.354, 23.584], [2.697, 7.374, 18.395], [0.278, 2.109, 21.571], [2.807, 9.105, 21.769], [1.515, 0.257, 19.847], [9.53, 5.604, 23.158], [6.942, 3.855, 22.062], [5.527, 2.11, 21.578], [2.538, 4.034, 18.137], [8.659, 8.604, 13.091], [3.133, 7.354, 23.583], [10.538, 9.094, 19.492], [2.806, 5.605, 21.771], [10.268, 5.008, 13.212], [6.963, 2.12, 17.988], [9.339, 3.47, 16.015], [8.414, 8.145, 15.73], [10.502, 1.781, 15.89], [4.521, 3.545, 14.683], [6.144, 3.743, 12.526], [1.021, 4.616, 14.458], [8.615, 9.727, 14.744], [6.177, 7.213, 16.513], [6.715, 9.304, 18.042], [9.599, 10.367, 11.559], [6.406, 5.238, 14.731], [7.997, 0.382, 16.259], [3.407, 1.859, 15.345], [6.642, 3.925, 19.991], [7.35, 7.11, 14.207], [2.867, 4.662, 14.48], [6.509, 0.977, 15.46], [2.98, 4.419, 12.594], [10.027, 0.277, 14.595], [6.309, 4.8, 17.538], [5.265, 5.787, 16.265]]}, "run_times": ["melt and quench of 2 cells with the learned potential PET-MAD, 64 runs (167 atoms): 2,274 to 6,223 s each on 4 vCPUs (AMD EPYC, Intel Xeon).", "r²SCAN relaxation, 128 runs (167 atoms): 106 to 886 s each on 16 vCPUs (AMD EPYC, Intel Xeon).", "HSE06 single point, 4 runs (167 atoms): 436 to 831 s each on 16 vCPUs (AMD EPYC, Intel Xeon)."]}